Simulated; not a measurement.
{"formula": "Mn3C", "space_group": "Cmcm", "property": "Bader charges", "method": {"name": "r²SCAN, with Bader's analysis of the density", "program": "our DFT code", "known_error": "In our tests on over 100 crystals, our DFT code's and VASP's mean charges of an element differed by 0.01 e in the median, and by about 0.3 e at most, in perchlorates, where our DFT code's match a calculation with all the electrons."}, "notes": ["A Bader charge is not an oxidation state: in a salt it's usually smaller, and in an alloy it also counts how the atoms share the space.", "Our own script averages the atoms' charges, and gives any maximum of the density on a bond between two like atoms of a non-metal or metalloid to those atoms.", "Electrons between the atoms, as in an electride, count as an atom's unless the density has a maximum there.", "The remaining notes are on the crystal's structure and ground state.", "r²SCAN can give a metal moments that are too large, or that the real one lacks, and can choose the wrong order.", "r²SCAN's large moments on Mn made several metals' volumes over 5% too large in our tests."], "caution": "The crystal's structure or ground state is in some doubt; see the notes after the results.", "structure": {"cell": {"a": 2.848, "b": 8.695, "c": 6.871}, "sites": [["Mn", "4c", 0, 0.0878, 0.25], ["Mn", "8f", 0, 0.3606, 0.0673], ["C", "4c", 0, 0.7589, 0.25]], "relaxed_in": "r²SCAN", "starting_structure": "a calculated one from the Alexandria database"}, "values": {"mean_charges_e": {"Mn": 0.49, "C": -1.48}, "mean_basin_volumes_Å3": {"Mn": 10.9, "C": 9.8}}, "ground_state": {"method": "r²SCAN", "program": "our DFT code", "energy_above_hull_meV_per_atom": 137, "magnetic_order": "ferrimagnetic"}, "notes_on_the_results": {"notes": ["The remaining notes are on the crystal's structure and ground state.", "Another structure of this formula, one built by analogy with a form of Fe₃C, in space group P6_322, lies 69 meV per atom below the crystal.", "Another structure of this formula, one from the Materials Project in space group Pnma, lies 40 meV per atom below the crystal.", "A non-collinear magnetic order, of which none was calculated, is likely to be lower.", "In its magnetic order, a distortion shifts atoms by up to 0.07 Å, which is averaged out in the structure that is given."]}, "run_times": {"this_property": ["Our DFT code, r²SCAN single point with Bader charges (8 atoms, 960 k-points, spin-polarised): 40 s on 16 vCPUs (AMD EPYC)."]}}